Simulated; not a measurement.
{"formula": "C12H12CuN2O6", "space_group": "Cc", "property": "band gap", "method": {"name": "HSE06, without phonons or spin–orbit coupling", "program": "dft", "known_error": "In our tests on nine magnetic oxides of copper, HSE06's gap was always wider than the measured one, by 1.4 eV on average."}, "notes": ["Excitations within a partly filled d shell can absorb light far below this gap.", "Coordinates of k are in the reciprocal axes of the conventional cell.", "The remaining notes are on the crystal's structure and ground state.", "r²SCAN binds monovalent Cu in oxides too weakly against divalent Cu and the metal, by about 0.1 eV for each Cu atom in our test against measurement. So it makes Cu₂O unstable against CuO and Cu, though the real one is stable.", "r²SCAN+rVV10 can choose the wrong magnetic order, or give one to a crystal that really has none."], "caution": "The crystal's structure or ground state is in some doubt; see the notes after the results.", "values": {"band_gap_eV": 4.11, "gap_type": "indirect", "valence_top_at": "zone-boundary point k = (0, 1, 0)", "conduction_bottom_at": "zone-boundary point k = (0.5, 0.5, 0)", "least_direct_gap_eV": 4.18, "least_direct_gap_at": "zone-boundary point k = (0.5, 0.5, 0)", "sizes_of_the_largest_moments_within_atomic_spheres_μB": {"Cu": 0.74}}, "structure": {"cell": {"a": 4.819, "b": 25.179, "c": 10.649, "beta": 96.13}, "sites": [["N", "4a", 0, 0.0564, 0], ["N", "4a", 0.1851, 0.3246, 0.2805], ["H", "4a", 0.0426, 0.463, 0.7205], ["H", "4a", 0.2049, 0.3669, 0.784], ["H", "4a", 0.1995, 0.4983, 0.4351], ["H", "4a", 0.2347, 0.2755, 0.8062], ["H", "4a", 0.2943, 0.1363, 0.5688], ["H", "4a", 0.2994, 0.2522, 0.0278], ["H", "4a", 0.3233, 0.105, 0.0742], ["H", "4a", 0.422, 0.1362, 0.4413], ["H", "4a", 0.4071, 0.3731, 0.9067], ["H", "4a", 0.3855, 0.4303, 0.0806], ["H", "4a", 0.405, 0.1908, 0.9094], ["H", "4a", 0.4477, 0.335, 0.1427], ["Cu", "4a", 0.3384, 0.3859, 0.3845], ["C", "4a", 0.0059, 0.2314, 0.1588], ["C", "4a", 0.2079, 0.263, 0.1124], ["C", "4a", 0.2304, 0.0223, 0.662], ["C", "4a", 0.232, 0.0659, 0.0785], ["C", "4a", 0.2916, 0.3093, 0.1756], ["C", "4a", 0.3525, 0.0666, 0.7452], ["C", "4a", 0.354, 0.0276, 0.1599], ["C", "4a", 0.3825, 0.4919, 0.5011], ["C", "4a", 0.3954, 0.2523, 0.7681], ["C", "4a", 0.3984, 0.3179, 0.59], ["C", "4a", 0.4892, 0.4683, 0.0815], ["C", "4a", 0.4902, 0.2057, 0.8262], ["O", "4a", 0.0212, 0.1699, 0.9937], ["O", "4a", 0.1073, 0.4392, 0.2882], ["O", "4a", 0.2029, 0.1057, 0.7632], ["O", "4a", 0.1987, 0.3426, 0.6268], ["O", "4a", 0.2169, 0.3812, 0.8698], ["O", "4a", 0.2513, 0.145, 0.4806]], "relaxed_in": "r²SCAN+rVV10", "starting_structure": "a measured one from the Crystallography Open Database"}, "ground_state": {"method": "r²SCAN+rVV10", "program": "dft", "energy_above_hull_meV_per_atom": 203, "band_gap_eV": 1.85, "magnetic_order": "antiferromagnetic", "kind_of_order_is_decided_in_this_method": false}, "notes_on_the_results": {"notes": ["The remaining notes are on the crystal's structure and ground state.", "Its volume ends 5% smaller than in the measured structure from which it began.", "The magnetic order is undecided, since the lowest states are too close to rank with confidence.", "The gap depends on the order: in r²SCAN+rVV10 and on the same k-points, another state, with a net moment of 1.0 μB per formula unit, has a gap that is 0.07 eV narrower."]}, "run_times": {"this_property": ["HSE06 single point with band energies (66 atoms, 15 k-points, bands at 5 k-points, spin-polarised): 2.2 min on 32 vCPUs (AMD EPYC)."]}}